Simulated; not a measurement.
{"formula": "Pu2Zr2O7", "space_group": "Fd-3m", "property": "band gap", "method": {"name": "HSE06, without phonons or spin–orbit coupling", "program": "dft", "known_error": "We have no test on such magnets, and in our tests on four magnetic dioxides of actinides HSE06 missed the measured gap by 0.3 eV on average."}, "notes": ["Spin–orbit coupling, which is left out, splits a partly filled f shell, and may change this gap markedly.", "The remaining notes are on the crystal's structure and ground state.", "A partly filled 5f shell has several states in r²SCAN, and a calculation can end in one that is up to 0.1 eV per atom above the lowest, with another gap and another ranking of the magnetic orders.", "r²SCAN puts the filled 5f levels of plutonium too high and the empty ones too low, so the real gap may be much wider than r²SCAN's, as it was by 1.5 to 2 eV in our tests of three dioxides.", "r²SCAN can choose the wrong magnetic order, or give one to a crystal that really has none."], "caution": "The crystal's structure or ground state is in some doubt; see the notes after the results.", "structure": {"origin_choice": 2, "cell": {"a": 10.669}, "sites": [["Pu", "16c", 0, 0, 0], ["Zr", "16d", 0.5, 0.5, 0.5], ["O", "8a", 0.125, 0.125, 0.125], ["O", "48f", 0.4148, 0.125, 0.125]], "relaxed_in": "r²SCAN", "starting_structure": "a guess, made by putting other elements into another crystal's structure, and relaxing or resizing it with learned potentials"}, "values": {"band_gap_eV": 2.47, "gap_type": "direct", "valence_top_at": "Γ", "conduction_bottom_at": "Γ", "least_direct_gap_eV": 2.47, "band_gap_with_spin_orbit_eV": null}, "ground_state": {"method": "r²SCAN", "program": "dft", "energy_above_hull_meV_per_atom": 0, "band_gap_eV": 0.81, "band_gap_with_spin_orbit_eV": 0.58, "magnetic_order": "ferromagnetic"}, "notes_on_the_results": {"notes": ["Both edges belong to the majority spin.", "HSE06 with spin–orbit coupling isn't set up here for magnets. The change that the coupling makes in r²SCAN would leave a gap of 2.24 eV, but what it does to this partly filled shell there needn't hold in HSE06.", "The remaining notes are on the crystal's structure and ground state.", "The ground state's moments on plutonium are the spins alone, without the orbital moments that spin–orbit coupling brings. The real moments on plutonium, and their order, may be quite different, or they may vanish."]}, "run_times": {"this_property": ["HSE06 single point with band energies, 2 runs (22 atoms, 3×3×3 k-mesh, bands at 3 k-points, spin-polarised): 2.7 to 3.3 min each on 16 vCPUs (Intel Xeon).", "PBEsol+U single point, 2 runs (22 atoms, 2×2×2 k-mesh, spin-polarised): 12 to 13 s each on 4 vCPUs (Intel Xeon).", "PBEsol+U search for the lowest filling of the orbitals (22 atoms, 2×2×2 k-mesh, spin-polarised, light settings): 92 s on 4 vCPUs (Intel Xeon).", "Together these used 1.7 vCPU-hours."]}}